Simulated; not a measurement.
{"material": "amorphous B₄₂Al₃₉Ba₁₉ oxide", "family": "silicate glasses and oxynitrides", "design": {"base": "B", "second": "Al", "second_percent": 39, "third": "Ba", "third_percent": 19, "fourth": null, "fourth_percent": 0, "nitrogen": 0}, "nominal_atomic_percent": {"Al": 16.22, "B": 17.46, "Ba": 7.9, "O": 58.42}, "method": "One cell of this glass, which learned potentials quenched from the melt and DFT then relaxed. One cell's values scatter about the glass's. Springs kept the hot anions from pairing. So fast a quench leaves more disorder than a real glass has, and the composition may really crystallise or unmix. VASP then calculated the cells in r²SCAN+rVV10 at one k-point, without spin. A cell counts as relaxed if no force is over 0.15 eV/Å. A learned potential proposes how the ions follow a strain or a field, and directions in which it slides are pinned. That can leave one cell's modulus a fifth too high. The moduli are Voigt's averages, an upper bound. Neighbours are counted within 1.32 times the cation's usual distance to its three nearest anions, and their means are over the cations. The mean bond length averages each kind of bond's median. The formation energy is from the elements' crystals and molecules, whose runs had their own cutoff and k-meshes, with no correction. The electrons' responses are plain r²SCAN's. The spectrum is of independent electrons on a finer mesh, with the empty bands raised by HSE06's shift. Tauc's line is fitted where α is 30,000 to 200,000 per cm, and no gap is given where it ends well below the cells' lowest transitions. The index is at 633 nm, from ε∞ in a finite field, with that spectrum's dispersion.", "check_against_measurements": {"summary": "Against measurements on dense films and bulk glasses of oxides and oxynitrides, this method's mean error, and its root-mean-square error in a change, were: density 1% low and 5% (45 cases); Young's modulus 18% low and 21% (29 cases); index 1% high and 3% (34 cases); dielectric constant κ 3% low and 37% (76 cases); Tauc gap 13% low and 23% (31 cases, and 1 with no value). Over amorphous materials of all sorts, they were 1% high and 2% for 50 bond lengths, and 1% high and 13% for 53 coordination numbers. No formation energy or thermal conductivity was compared.", "properties": {"density": {"bar": "met", "least_change_taken_as_resolved": "12%"}, "Young's modulus": {"bar": "missed, with an error in a change of 21% (23% among films), against a bar of 11% and 64% for predicting no change", "least_change_taken_as_resolved": "26%"}, "refractive index": {"bar": "missed, with an error in a change of 4.1% among films, against a bar of 3.5% and 19% for predicting no change", "least_change_taken_as_resolved": "7%"}, "dielectric constant κ": {"bar": "missed, with an error in a change of 37% (45% among films), against a bar of 15% and 90% for predicting no change", "least_change_taken_as_resolved": "57%"}, "Tauc gap": {"bar": "missed, with an error in a change of 23%, against a bar of 9% and 39% for predicting no change", "least_change_taken_as_resolved": "26%"}, "mean bond length": {"bar": "missed, with an error in a change of 2.7% among films, against a bar of 2% and 22% for predicting no change", "least_change_taken_as_resolved": "4%"}, "mean coordination number": {"bar": "missed, with an error in a change of 13% (15% among films), against a bar of 10% and 69% for predicting no change", "least_change_taken_as_resolved": "17%"}}}, "atoms_in_the_cell": {"Al": 16, "B": 18, "Ba": 8, "O": 59}, "density_g_per_cm3": 3.137, "youngs_modulus_gpa": 46.732, "mean_coordination": 4.357, "mean_bond_length_angstrom": 1.996, "formation_energy_ev_per_atom": -2.975, "static_dielectric_constant": 6.51, "refractive_index": 1.588, "tauc_gap_ev": 6.177, "bulk_modulus_gpa": 41.393, "shear_modulus_gpa": 17.812, "electronic_dielectric_constant": 2.482, "hse06_gap_between_levels_at_gamma_ev": 4.968, "failures": [], "structure_from_the_learned_potential": {"cubic_cell_side_angstrom": 11.223, "positions_angstrom": {"Al": [[5.856, 3.245, 9.966], [7.245, 0.69, 2.141], [6.897, 0.286, 7.473], [2.758, 10.661, 10.374], [9.565, 0.381, 4.434], [10.559, 2.472, 6.47], [1.277, 7.777, 10.399], [5.021, 5.757, 0.108], [8.062, 6.772, 10.851], [9.865, 9.193, 0.277], [8.858, 2.928, 3.583], [7.632, 3.258, 6.629], [6.273, 6.126, 6.737], [5.916, 3.32, 1.918], [9.403, 1.485, 8.693], [8.692, 5.03, 2.178]], "B": [[10.953, 11.119, 6.905], [1.636, 1.498, 0.657], [7.067, 9.68, 3.742], [6.703, 8.922, 5.94], [0.227, 6.091, 8.234], [9.343, 0.684, 11.124], [11.124, 6.812, 5.909], [2.486, 6.139, 1.133], [9.425, 9.801, 2.97], [0.961, 9.054, 6.44], [5.228, 0.327, 9.699], [4.089, 3.716, 4.108], [4.558, 5.228, 8.65], [7.712, 4.926, 8.81], [1.134, 3.79, 7.892], [1.982, 1.856, 9.398], [7.53, 5.19, 4.516], [2.901, 9.632, 4.992]], "Ba": [[3.864, 1.741, 6.699], [1.185, 3.91, 3.899], [11.221, 4.216, 0.267], [4.972, 8.387, 9.272], [4.372, 6.737, 3.761], [0.674, 8.108, 2.92], [9.165, 8.748, 8.084], [3.748, 0.307, 2.754]], "O": [[4.529, 10.728, 10.554], [1.823, 6.289, 11.165], [9.15, 2.822, 7.459], [3.734, 2.4, 4.221], [6.396, 5.617, 5.117], [0.66, 3.565, 6.632], [3.345, 10.833, 5.346], [3.852, 6.384, 1.221], [8.127, 5.917, 3.572], [8.2, 6.12, 9.176], [4.198, 5.87, 9.79], [7.332, 4.848, 7.426], [8.052, 3.907, 4.973], [8.262, 1.249, 3.539], [5.497, 4.046, 0.316], [2.483, 8.987, 9.984], [10.18, 2.097, 4.816], [6.414, 8.776, 4.581], [0.357, 7.203, 8.969], [9.031, 5.803, 0.703], [8.697, 8.356, 10.517], [7.462, 3.854, 9.576], [2.083, 0.197, 0.587], [9.634, 1.84, 10.364], [0.702, 10.209, 7.184], [4.772, 6.052, 7.56], [8.447, 9.857, 3.997], [0.201, 8.454, 0.335], [7.605, 3.624, 2.311], [1.799, 5.813, 2.249], [1.399, 2.21, 1.744], [0.788, 4.871, 8.671], [5.487, 11.036, 8.429], [7.042, 10.129, 6.403], [1.973, 2.835, 8.405], [10.051, 10.788, 10.808], [10.474, 10.625, 3.254], [8.385, 0.67, 0.855], [5.649, 1.561, 10.015], [4.842, 3.89, 8.652], [11.116, 8.22, 6.212], [5.814, 1.608, 1.89], [10.767, 6.066, 7.042], [10.014, 3.966, 2.711], [2.998, 9.071, 3.751], [8.346, 0.182, 8.403], [9.99, 10.908, 5.997], [6.49, 10.395, 2.784], [0.146, 6.326, 4.732], [2.176, 8.781, 5.934], [6.356, 6.833, 11.189], [9.307, 8.974, 1.947], [6.699, 7.841, 6.805], [4.918, 4.154, 3.065], [1.492, 2.208, 10.621], [3.52, 4.649, 4.916], [6.632, 1.861, 6.724], [10.941, 1.101, 7.629], [2.525, 0.668, 9.101]]}}, "structure_relaxed_by_dft": {"cubic_cell_side_angstrom": 11.221, "positions_angstrom": {"Al": [[5.851, 3.239, 9.965], [7.235, 0.688, 2.131], [6.919, 0.286, 7.475], [2.76, 10.645, 10.364], [9.548, 0.379, 4.439], [10.557, 2.48, 6.462], [1.273, 7.765, 10.38], [5.027, 5.755, 0.13], [8.06, 6.792, 10.871], [9.867, 9.197, 0.275], [8.848, 2.924, 3.58], [7.642, 3.269, 6.63], [6.28, 6.134, 6.736], [5.909, 3.321, 1.919], [9.414, 1.5, 8.696], [8.697, 5.031, 2.173]], "B": [[10.948, 11.115, 6.917], [1.629, 1.492, 0.644], [7.068, 9.676, 3.73], [6.71, 8.929, 5.941], [0.208, 6.075, 8.228], [9.348, 0.7, 11.129], [11.108, 6.791, 5.906], [2.478, 6.132, 1.127], [9.436, 9.812, 2.967], [0.943, 9.042, 6.444], [5.237, 0.32, 9.702], [4.084, 3.724, 4.114], [4.565, 5.224, 8.652], [7.7, 4.942, 8.813], [1.143, 3.782, 7.886], [1.996, 1.851, 9.388], [7.521, 5.19, 4.51], [2.891, 9.638, 4.987]], "Ba": [[3.889, 1.741, 6.703], [1.185, 3.896, 3.889], [0.01, 4.211, 0.26], [4.992, 8.384, 9.288], [4.352, 6.751, 3.762], [0.664, 8.1, 2.917], [9.157, 8.742, 8.078], [3.726, 0.321, 2.75]], "O": [[4.531, 10.712, 10.553], [1.832, 6.283, 11.144], [9.159, 2.838, 7.465], [3.709, 2.41, 4.227], [6.386, 5.62, 5.116], [0.676, 3.554, 6.622], [3.344, 10.831, 5.364], [3.844, 6.378, 1.231], [8.129, 5.918, 3.568], [8.166, 6.148, 9.187], [4.227, 5.87, 9.801], [7.342, 4.86, 7.421], [8.04, 3.902, 4.969], [8.247, 1.244, 3.535], [5.488, 4.039, 0.317], [2.489, 8.968, 9.979], [10.16, 2.096, 4.816], [6.411, 8.782, 4.581], [0.347, 7.195, 8.955], [9.044, 5.812, 0.701], [8.681, 8.378, 10.521], [7.45, 3.861, 9.571], [2.076, 0.187, 0.572], [9.644, 1.863, 10.367], [0.682, 10.185, 7.209], [4.782, 6.055, 7.563], [8.449, 9.862, 3.996], [0.195, 8.434, 0.321], [7.595, 3.633, 2.31], [1.779, 5.803, 2.239], [1.4, 2.207, 1.735], [0.777, 4.857, 8.67], [5.514, 11.022, 8.434], [7.057, 10.137, 6.398], [1.991, 2.832, 8.395], [10.062, 10.798, 10.825], [10.482, 10.64, 3.258], [8.381, 0.693, 0.857], [5.648, 1.558, 10.021], [4.833, 3.881, 8.653], [11.101, 8.197, 6.224], [5.802, 1.609, 1.902], [10.739, 6.036, 7.036], [10.011, 3.957, 2.705], [2.991, 9.087, 3.736], [8.369, 0.186, 8.404], [9.998, 10.907, 5.993], [6.498, 10.373, 2.751], [0.144, 6.311, 4.726], [2.151, 8.777, 5.915], [6.361, 6.836, 0.019], [9.322, 8.979, 1.947], [6.708, 7.845, 6.808], [4.916, 4.156, 3.067], [1.488, 2.201, 10.606], [3.522, 4.661, 4.929], [6.65, 1.863, 6.731], [10.941, 1.111, 7.629], [2.549, 0.663, 9.095]]}}, "run_times": ["melt and quench on the learned potential PET-MAD-S 1.6 (with VASP's single points, to correct its pressure), 6 runs (101 atoms): 6,813 to 8,080 s each on 4 vCPUs (AMD EPYC).", "r²SCAN+rVV10 relaxation in VASP, 6 runs (101 atoms): 291 to 1,175 s each on 16 vCPUs (AMD EPYC, Intel Xeon).", "r²SCAN response to a field in VASP, 4 runs (101 atoms): 963 to 2,046 s each on 16 vCPUs (AMD EPYC).", "r²SCAN response to a field in VASP (again, by damped steps, as the Born charges had missed their sum rule) (101 atoms): 2,017 s on 16 vCPUs (AMD EPYC).", "r²SCAN+rVV10 force constants in VASP, 4 runs (101 atoms): 517 to 756 s each on 16 vCPUs (AMD EPYC, Intel Xeon).", "r²SCAN+rVV10 elastic constants in VASP, 6 runs (101 atoms): 705 to 1,440 s each on 16 vCPUs (AMD EPYC, Intel Xeon).", "HSE06 levels in VASP, 4 runs (101 atoms): 145 to 214 s each on 16 vCPUs (AMD EPYC, Intel Xeon).", "r²SCAN optical spectrum in VASP, 4 runs (101 atoms): 682 to 865 s each on 16 vCPUs (AMD EPYC)."]}